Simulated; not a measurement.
{"step": "Ti(NH2)I2* → TiI2* + NH2*", "face": "TiN(100)", "about": "Part of a network of reactions for the thermal atomic layer deposition of TiN on itself. The slab was cut from the crystal at rev-vdW-DF2's lattice (a = 4.230 Å), and is 6.4 Å thick, with its lowest 50% of atoms held and N and Ti outermost. In rev-vdW-DF2 it had the lowest surface energy of 6 endings with the film's own formula, of 6 low-index faces that aren't polar, each in its smallest cell. In rev-vdW-DF2's tests of this slab with Cl, CO and an adatom, a finer k-mesh than the energies' moved an energy of adsorption by up to 0.03 eV (1.4%), a wider cell (where the site was the same) by 0.010 eV (0.5%), and more held layers by 0.12 eV (6.2%), where the percentages are of those energies' mean size. Its low work function can bring the program's warning of density in the vacuum, but 7.5 Å more vacuum moved the energies of NH₃, NH₂ and Br by under 0.001 eV (0.1% of their binding). Vibrations are taken on a rigid slab, so by the reduced mass the stretch of a bond to one of its N, other than H's, can be a quarter or more too low.", "method": "Plane-wave PAW DFT in our DFT code. rev-vdW-DF2 made the structures and vibrations, from starts that learned potentials proposed, and r²SCAN+rVV10, optB88-vdW and RPBE are single points on those structures. optB88-vdW is close kin to rev-vdW-DF2, so their agreement shows little, and RPBE has no dispersion, so it binds large fragments too weakly. A star marks what is adsorbed. Each fragment is alone in its cell on a clean face, where a film that grows is crowded and rough. Energies are electronic, with no zero-point energy unless they say so. The slab is Ti48N48, with its lowest 48 atoms held, in a cell of 1.07 nm² by 22.5 Å, with a dipole correction. Its k-mesh is 2×2 shifted for structures and 3×3 for energies, which are extrapolated from a Gaussian smearing of 0.2 eV. Each energy had a search for lower electronic states. rev-vdW-DF2's also tested for a magnet, and the other methods have spin only where it found one. Wavenumbers are with the slab held still, so by the reduced mass the stretch of a bond to one of its atoms is too low, by up to about half where that atom is much the lighter. Reactants and products are each at their lowest found, and apart, from runs that aren't among those timed here. Atoms count as bonded within 1.22 times the sum of their covalent radii plus 0.1 Å, and hollows of different stacking aren't told apart.", "search": "The learned potential PET-MAD began 18 scans and 40 guesses with the bonds half made, and refined the lowest, which it also tried at 24 other places. Another learned potential climbed from 32 copies of the lowest tops. DFT tried 1 of the lowest paths, and a lower one may exist. Moves between sites and conformers are taken to be faster than the step. One calculator jumped between all these structures, which is the likely cause of any warning on its trajectory's energy.", "known_errors": ["Against 15 barriers of small molecules on Ru, Rh, Ir and NiAl, derived from measurements (three are those of functionals that match molecular beams, one of them RPBE), the mean absolute error was 0.41 eV (46% of the mean size) in rev-vdW-DF2, 0.50 (55%) in r²SCAN+rVV10, 0.35 (39%) in optB88-vdW and 0.16 (18%) in RPBE. On average rev-vdW-DF2 put the 7 from the gas 0.56 eV (77%) too low, the 5 splittings on the surface 0.29 eV (31%) too low and the 3 recombinations 0.28 eV (22%) too high. In rev-vdW-DF2, 29 differences between them of over 0.2 eV (0.87 on average) were 58% off, and 86% had the right sign. So rev-vdW-DF2 missed our pass mark (0.2 eV and 25%, with differences under 50% off and 85% right in sign). RPBE met it. Trends between faces are barely tested. No measured case had a halogen, a precursor or a large ligand, or was on Mo or a silicide.", "In all 26 whole reactions that were checked against tabulated enthalpies (of metal halides, carbonyls and RuO₄), all four methods put the way from the gaseous precursor to the film too far uphill, by a mean 1.6 to 1.9 eV a molecule (47% to 57% of the mean size). Their spread doesn't show this error, and how it's shared among the steps is unknown.", "A random 162 steps were searched again on PET-MAD alone, about three times as hard and from another seed. In rev-vdW-DF2 its top was over 0.1 eV lower (about 14% of a typical barrier) in 24, and that much higher in 11. Only 10 of the lower ones were converged saddles that lead to the products, and those were at most 0.5 eV lower.", "As a test of the program alone, VASP made r²SCAN+rVV10 single points on the same structures for 1099 steps of smaller fragments without spin. Its barriers differed from our DFT code's by a mean 0.004 eV (0.6% of their mean size), and by at most 0.03."], "outcome": "The top is a saddle that was converged on DFT's forces, with a negative curvature along its mode. DFT relaxations from its two sides gave the structures before and after it. Those could stop at 0.05 eV/Å, so either may be a shelf and no true minimum.", "top_above_the_reactants_eV": {"rev-vdW-DF2": 1.4, "r²SCAN+rVV10": 1.37, "optB88-vdW": 1.37, "RPBE": 1.38, "range": "0.03 eV, 2% of their mean size (0.03 eV without RPBE)"}, "reaction_energy_eV": {"rev-vdW-DF2": 1.31, "r²SCAN+rVV10": 1.31, "optB88-vdW": 1.24, "RPBE": 1.15, "range": "0.16 eV, 13% of their mean size (0.07 eV without RPBE)", "signs": "agree"}, "rates": {"about": "By transition-state theory, at kT/h over the highest in free energy of the top and the two sides, with no tunnelling, diffusion or count of equivalent paths. Where two fragments meet, a constant is per site, and is to be multiplied by both coverages. The adsorbate's atoms vibrate harmonically on a rigid slab, with imaginary modes and those under 50 cm⁻¹ raised to that, which understates the entropy of what is loosely bound.", "°C": [200, 300, 400], "forward": {"rev-vdW-DF2_zero_point_change_to_the_top_eV": -0.01, "rev-vdW-DF2_prefactor_over_the_top_at_300_°C_per_s": "4.3e+12", "log10_rate_constant_per_s": {"rev-vdW-DF2": [-2.2, 0.4, 2.3], "r²SCAN+rVV10": [-1.8, 0.7, 2.5], "optB88-vdW": [-1.8, 0.7, 2.5], "RPBE": [-1.9, 0.6, 2.4], "range": [0.4, 0.3, 0.2], "range_without_RPBE": [0.4, 0.3, 0.2]}}, "backward": {"rev-vdW-DF2_zero_point_change_to_the_top_eV": 0.03, "rev-vdW-DF2_prefactor_over_the_top_at_300_°C_per_s": "9.9e+11", "log10_rate_constant_per_s": {"rev-vdW-DF2": [10.7, 10.9, 11.0], "r²SCAN+rVV10": [11.1, 11.2, 11.3], "optB88-vdW": [10.4, 10.6, 10.8], "RPBE": [9.3, 9.7, 10.0], "range": [1.8, 1.5, 1.3], "range_without_RPBE": [0.7, 0.6, 0.5]}}}, "in_rev-vdW-DF2": {"apart": {"Ti(NH2)I2*": "Ti to 1 N and 4 Ti; I to 1 Ti (×2); N to 1 Ti", "TiI2*": "Ti to 1 N and 4 Ti; I to 1 Ti (×2)", "NH2*": "N to 1 Ti"}, "along_the_path": {"before": {"eV_against_the_top_on_the_structures_mesh": -1.42, "parting_Ti1–N4_Å": 2.01, "bonded": "Ti to 1 N and 4 Ti; I to 1 Ti (×2); N to 1 Ti"}, "top": {"eV_against_the_top_on_the_structures_mesh": 0.0, "parting_Ti1–N4_Å": 3.05, "bonded": "Ti to 1 N and 4 Ti; I to 1 Ti (×2); N to 2 Ti"}, "after": {"eV_against_the_top_on_the_structures_mesh": -0.02, "parting_Ti1–N4_Å": 3.62, "bonded": "Ti to 1 N and 4 Ti; I to 1 Ti (×2); N to 2 Ti"}}, "at_the_top": {"bonds_to_the_slab_Å": {"Ti1–N(s)": [1.92], "Ti1–Ti(s)": [2.8, 2.99, 3.04, 3.18], "I2–Ti(s)": [3.05], "I3–Ti(s)": [3.03], "N4–Ti(s)": [2.24, 2.34]}, "own_bonds_Å": {"Ti1–I2": 2.69, "Ti1–I3": 2.67, "N4–H5": 1.03, "N4–H6": 1.03}, "bader_charge_e": -0.53, "bader_charges_e": {"Ti1": 1.25, "I2": -0.6, "I3": -0.59, "N4": -1.23, "H5": 0.32, "H6": 0.32}, "work_function_eV": {"clean": 3.17, "with_it": 3.87}, "d_band_centre_of_the_bonded_atoms_when_clean_eV": 0.79, "moment_of_the_cell_μB": 1.25, "largest_move_of_a_slab_atom_Å": 0.21, "wavenumbers_cm-1": "90i 31 38 49 63 71 105 128 244 285 307 367 573 673 757 1480 3317 3414", "structure_Å": "Ti1 0.00 0.00 1.97; I2 0.11 -2.50 2.95; I3 -0.66 2.38 2.96; N4 3.02 -0.38 1.82; H5 2.66 -1.14 2.42; H6 3.50 0.29 2.42; Ti(s) -0.65 2.16 -0.06; Ti(s) 1.96 0.41 0.01; Ti(s) -2.38 -0.42 -0.09; Ti(s) 0.17 -2.16 -0.08; N(s) -0.21 0.01 0.06; Ti(s) 4.27 -1.19 0.01"}}, "run_times": ["a search for a fragment's poses with the learned potential PET-MAD (102 atoms): 315 s on 16 vCPUs (AMD EPYC).", "a search for a step's saddles with the learned potential PET-MAD (102 atoms): 779 s on 16 vCPUs (Intel Xeon).", "rev-vdW-DF2 search for a saddle and its ends in our DFT code, with the learned potential PET-MAD choosing the steps (102 atoms): 751 s on 16 vCPUs (AMD EPYC).", "rev-vdW-DF2 relaxation of a slab in our DFT code (96 atoms): 72 s on 16 vCPUs (Intel Xeon).", "rev-vdW-DF2 single point on a slab in our DFT code, with a search for lower electronic states, 2 runs (96 atoms): 50 to 317 s each on 16 vCPUs (AMD EPYC, Intel Xeon).", "r²SCAN+rVV10 single point on a slab in our DFT code, with a search for lower electronic states (96 atoms): 131 s on 16 vCPUs (AMD EPYC).", "optB88-vdW single point on a slab in our DFT code, with a search for lower electronic states (96 atoms): 105 s on 16 vCPUs (Intel Xeon).", "RPBE single point on a slab in our DFT code, with a search for lower electronic states (96 atoms): 47 s on 16 vCPUs (Intel Xeon).", "searches for saddles and their ends with a learned potential, and not DFT (102 atoms): 19 s on one shared H100.", "rev-vdW-DF2 single point on a slab in our DFT code, with a search for lower electronic states (102 atoms): 226 s on 32 vCPUs (Intel Xeon).", "r²SCAN+rVV10 single point on a slab in our DFT code, with a search for lower electronic states (102 atoms): 665 s on 32 vCPUs (Intel Xeon).", "optB88-vdW single point on a slab in our DFT code, with a search for lower electronic states (102 atoms): 384 s on 32 vCPUs (Intel Xeon).", "RPBE single point on a slab in our DFT code, with a search for lower electronic states (102 atoms): 236 s on 32 vCPUs (Intel Xeon).", "rev-vdW-DF2 force constants of an adsorbate by finite differences in our DFT code (102 atoms): 1,388 s on 16 vCPUs (Intel Xeon)."]}